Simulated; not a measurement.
{"series": "Capture at the levels of Al_Hf–La_Hf in monoclinic HfO₂", "what_changes": "the charge", "about": "These values are gathered from the members' own records, and the series may have further members that aren't given here. A pair of members is compared in the methods that have both. The methods disagree on it if two put it in opposite orders, each by more than any stated margin, and it's otherwise too close to tell if one is within that margin. Signs are counted likewise. A percentage is null where the mean size is within the margin. Agreement between methods doesn't show that they're right.", "quantities": [{"quantity": "the level above the valence band, in eV", "methods_and_checks": ["DFT, in supercells of 120 to 224 sites, with the screened hybrid HSE06, r²SCAN with 1/ε∞ of exact exchange (DD-r²SCAN), the middle-range hybrid HISS and plain r²SCAN. Each has its own band edges and its own curves, along the line between the two charges' minima. A small v is a vacancy. HSE06's levels passed their lab check, missing 55 measured ones, mostly in Si, Ge and GaN, by 0.13 eV on average (10% of the gap), while HISS's and r²SCAN's failed it. HSE06's differences within a host missed by 0.14 eV, nearly their own mean size, its only three in oxides were about 0.4 eV too shallow, and no gate oxide or silicon nitride was checked."], "members": [{"member": "(+1/0)", "note": "Its own record has further notes.", "HSE06": 0.36, "DD-r²SCAN": 0.85, "HISS": 0.87}, {"member": "(0/-1)", "note": "-1 is never the stable charge. Its own record has further notes.", "HSE06": 1.72, "DD-r²SCAN": 2.02, "HISS": 2.35, "r²SCAN": 0.72}, {"member": "(-1/-2)", "note": "-1 is never the stable charge.", "HSE06": 1.58, "DD-r²SCAN": 2.04, "HISS": 2.03}]}, {"quantity": "the mean of the two charges' relaxation energies, in eV", "methods_and_checks": ["DFT, in supercells of 120 to 224 sites, with the screened hybrid HSE06, r²SCAN with 1/ε∞ of exact exchange (DD-r²SCAN), the middle-range hybrid HISS and plain r²SCAN. Each has its own band edges and its own curves, along the line between the two charges' minima. A small v is a vacancy. These missed their lab check: 20 in HSE06, mostly in GaN, were too large by 0.17 eV on average (53% of their mean), as an offset and not a factor, though changes within a host were good to 28%."], "members": [{"member": "(+1/0)", "note": "Its own record has further notes. HSE06's, DD-r²SCAN's and HISS's rest on an extended curve.", "HSE06": 1.2, "DD-r²SCAN": 1.29, "HISS": 1.4}, {"member": "(0/-1)", "note": "-1 is never the stable charge. Its own record has further notes. HISS's rests on an extended curve. In r²SCAN the relaxation energy of Al_Hf–La_Hf(0) is from a calculated point that the curves leave out, where the carrier has partly spread.", "HSE06": 3.25, "DD-r²SCAN": 3.37, "HISS": 3.73}, {"member": "(-1/-2)", "note": "-1 is never the stable charge. r²SCAN's rests on an extended curve.", "HSE06": 1.42, "DD-r²SCAN": 1.49, "HISS": 1.61, "r²SCAN": 1.16}]}, {"quantity": "the classical barrier to capturing an electron, in eV, where the level is in the gap and the curves give one under 2.5", "methods_and_checks": ["DFT, in supercells of 120 to 224 sites, with the screened hybrid HSE06, r²SCAN with 1/ε∞ of exact exchange (DD-r²SCAN), the middle-range hybrid HISS and plain r²SCAN. Each has its own band edges and its own curves, along the line between the two charges' minima. A small v is a vacancy. These missed their lab check: half of 16 in HSE06 were 0.12 to 2.3 eV where the measured activation energy is under 0.09, so a high one doesn't show that the real capture is slow."], "members": [{"member": "(+1/0)", "note": "Its own record has further notes. HSE06's is over 2.5."}, {"member": "(0/-1)", "note": "-1 is never the stable charge. Its own record has further notes. HSE06's, DD-r²SCAN's and HISS's rest on an extended curve.", "HSE06": 0.0, "DD-r²SCAN": 0.01, "HISS": 0.01, "r²SCAN": 0.0}, {"member": "(-1/-2)", "note": "-1 is never the stable charge."}]}, {"quantity": "the classical barrier to capturing a hole, in eV, where the level is in the gap and the curves give one under 2.5", "methods_and_checks": ["DFT, in supercells of 120 to 224 sites, with the screened hybrid HSE06, r²SCAN with 1/ε∞ of exact exchange (DD-r²SCAN), the middle-range hybrid HISS and plain r²SCAN. Each has its own band edges and its own curves, along the line between the two charges' minima. A small v is a vacancy. These missed their lab check: half of 16 in HSE06 were 0.12 to 2.3 eV where the measured activation energy is under 0.09, so a high one doesn't show that the real capture is slow."], "members": [{"member": "(+1/0)", "note": "Its own record has further notes. HSE06's, DD-r²SCAN's and HISS's rest on an extended curve.", "DD-r²SCAN": 0.03, "HISS": 0.04}, {"member": "(0/-1)", "note": "-1 is never the stable charge. Its own record has further notes.", "DD-r²SCAN": 0.06, "HISS": 0.07}, {"member": "(-1/-2)", "note": "-1 is never the stable charge. HSE06's, DD-r²SCAN's, HISS's and r²SCAN's rest on an extended curve.", "HSE06": 0.04, "HISS": 0.09, "r²SCAN": 0.0}]}]}